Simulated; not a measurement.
{"formula": "CrPd9Cu2", "space_group": "P4/mmm", "property": "Bader charges", "method": {"name": "r²SCAN, with Bader's analysis of the density", "program": "our DFT code", "known_error": "In our tests on over 100 crystals, our DFT code's and VASP's mean charges of an element differed by 0.01 e in the median, and by about 0.3 e at most, in perchlorates, where our DFT code's match a calculation with all the electrons."}, "notes": ["Sites are numbered by element in the order of the structure's list, and are given only where an element's atoms differ by 0.05 e or more.", "A Bader charge is not an oxidation state: in a salt it's usually smaller, and in an alloy it also counts how the atoms share the space.", "Our own script averages the atoms' charges, and gives any maximum of the density on a bond between two like atoms of a non-metal or metalloid to those atoms.", "Electrons between the atoms, as in an electride, count as an atom's unless the density has a maximum there.", "The remaining notes are on the crystal's structure and ground state.", "r²SCAN puts the magnetic metals Cr, Fe and Co too low in energy beside many of their compounds, so one that has been made can seem unstable, most of all where that element is among its competing phases.", "r²SCAN can give a metal moments that are too large, or that the real one lacks, and can choose the wrong order."], "structure": {"cell": {"a": 3.86, "c": 11.546}, "sites": [["Cr", "1a", 0, 0, 0], ["Pd", "1c", 0.5, 0.5, 0], ["Pd", "2e", 0, 0.5, 0.5], ["Pd", "2h", 0.5, 0.5, 0.3345], ["Pd", "4i", 0, 0.5, 0.1688], ["Cu", "2g", 0, 0, 0.3357]], "relaxed_in": "r²SCAN", "starting_structure": "a calculated one from the Alexandria database"}, "values": {"mean_charges_e": {"Cr": 1.04, "Pd": -0.18, "Cu": 0.31}, "charges_of_unlike_sites_e": {"Pd1": -0.32, "Pd2": -0.11, "Pd3": -0.11, "Pd4": -0.22}, "mean_basin_volumes_Å3": {"Cr": 10.5, "Pd": 15.5, "Cu": 11.2}}, "ground_state": {"method": "r²SCAN", "program": "our DFT code", "energy_above_hull_meV_per_atom": 9, "magnetic_order": "antiferromagnetic"}, "run_times": {"this_property": ["Our DFT code, r²SCAN single point with Bader charges (24 atoms, 243 k-points, spin-polarised): 55 s on 16 vCPUs (AMD EPYC)."]}}